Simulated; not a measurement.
{"formula": "C10H18Cl3EuN2O5", "space_group": "P-1", "property": "magnetic ground state among collinear orders", "method": {"name": "r²SCAN+rVV10", "program": "dft", "known_error": "On compounds whose moments are Eu's in our tests, it told rightly whether a magnet has a net moment or is an antiferromagnet in 40 of 65, gave a net moment to 25 of the 51 antiferromagnets, and gave moments to all 6 that have no magnetic order. Its competing phases and elements may have used any of our builds. Put on one zero, their energies agreed within 0.13 meV per atom in nine of ten, but about one magnetic run in fifty ended in another state."}, "notes": ["The moments are spins alone, and a site's is that within a sphere whose radius is about 0.4 of its atom's shortest bond.", "r²SCAN puts Eu's filled 4f levels too high, which narrows the gap of a compound of divalent Eu or closes it, and its volume can be 5% too small. It also binds trivalent Eu too weakly, by about 0.6 eV for each Eu atom beyond its usual error, in our test against measurement.", "Beside the open 4f shell of trivalent Ce, Eu or Yb, the gap in r²SCAN+rVV10 usually opens at the 4f levels, and was 4 to 8 times too narrow in our tests on five oxides."], "caution": "Some of these results are doubtful; see the notes after them.", "structure": {"cell": {"a": 6.882, "b": 10.983, "c": 11.303, "alpha": 89.01, "beta": 86.8, "gamma": 74.96}, "sites": [["N", "2i", 0.1104, 0.0874, 0.1962], ["N", "2i", 0.159, 0.3199, 0.1518], ["H", "2i", 0.029, 0.4579, 0.6139], ["H", "2i", 0.0272, 0.9589, 0.3104], ["H", "2i", 0.1355, 0.7794, 0.1749], ["H", "2i", 0.1409, 0.4999, 0.2084], ["H", "2i", 0.1969, 0.9214, 0.5205], ["H", "2i", 0.25, 0.455, 0.6378], ["H", "2i", 0.2601, 0.1002, 0.5215], ["H", "2i", 0.267, 0.571, 0.0153], ["H", "2i", 0.3011, 0.9021, 0.6388], ["H", "2i", 0.288, 0.8145, 0.9716], ["H", "2i", 0.3133, 0.2029, 0.8789], ["H", "2i", 0.3221, 0.0264, 0.9201], ["H", "2i", 0.3365, 0.0383, 0.3978], ["H", "2i", 0.3556, 0.3255, 0.4662], ["H", "2i", 0.3504, 0.4199, 0.8473], ["H", "2i", 0.4069, 0.3287, 0.3298], ["H", "2i", 0.4049, 0.6758, 0.3986], ["H", "2i", 0.4444, 0.2449, 0.641], ["Eu", "2i", 0.0047, 0.7338, 0.6538], ["C", "2i", 0.0931, 0.9716, 0.2234], ["C", "2i", 0.1548, 0.8704, 0.1464], ["C", "2i", 0.1814, 0.4362, 0.1337], ["C", "2i", 0.1919, 0.1073, 0.0884], ["C", "2i", 0.2093, 0.236, 0.0623], ["C", "2i", 0.2392, 0.8901, 0.0358], ["C", "2i", 0.2514, 0.4758, 0.0263], ["C", "2i", 0.258, 0.0097, 0.0065], ["C", "2i", 0.277, 0.27, 0.951], ["C", "2i", 0.2983, 0.3912, 0.933], ["O", "2i", 0.113, 0.511, 0.6402], ["O", "2i", 0.2126, 0.0806, 0.4456], ["O", "2i", 0.23, 0.8617, 0.5855], ["O", "2i", 0.2961, 0.3292, 0.3885], ["O", "2i", 0.4517, 0.3264, 0.6069], ["Cl", "2i", 0.0827, 0.6999, 0.4081], ["Cl", "2i", 0.3368, 0.6733, 0.7869], ["Cl", "2i", 0.4118, 0.0621, 0.6922]], "relaxed_in": "r²SCAN+rVV10", "starting_structure": "a measured one from the Crystallography Open Database"}, "values": {"magnetic_order": "ferromagnetic", "kind_of_order_is_decided_in_this_method": false, "net_moment_μB_per_formula_unit": 6.0, "magnetisation_T": 0.17, "site_moments_μB": {"Eu": 6.0}, "list_of_orders": [{"order": "parallel spins", "energy_meV_per_magnetic_atom": 0}, {"order": "spins opposed in none of the Eu–Eu pairs at 6.27 Å, none at 6.74 Å, none at 6.88 Å and all at 9.29 Å", "energy_meV_per_magnetic_atom": 0.0}, {"order": "spins opposed in none of the Eu–Eu pairs at 6.27 Å, all at 6.74 Å, none at 6.88 Å and none at 9.29 Å", "energy_meV_per_magnetic_atom": 0.0}, {"order": "spins opposed in none of the Eu–Eu pairs at 6.27 Å, all at 6.74 Å, none at 6.88 Å and all at 9.29 Å", "energy_meV_per_magnetic_atom": 0.0}, {"order": "spins opposed in all of the Eu–Eu pairs at 6.27 Å, none at 6.74 Å, none at 6.88 Å and none at 9.29 Å", "energy_meV_per_magnetic_atom": 0.1}]}, "ground_state": {"method": "r²SCAN+rVV10", "program": "dft", "energy_above_hull_meV_per_atom": 137}, "notes_on_the_results": {"notes": ["By their coarse meshes of k-points, the list's energies can be several meV off.", "The lowest orders that were compared lie within 1 meV per magnetic atom of each other, so in this method the crystal would order only below about 10 K, if at all, unless other pairs of spins couple more strongly.", "Its Eu has a moment of about 6 μB, which marks it as trivalent, or nearly so. The real trivalent ion has no moment in its ground state, since its orbital moment, which is left out here, cancels its spin. r²SCAN+rVV10 also puts its one empty majority-spin 4f level at or just above the Fermi level, which closes any real gap or makes it far too narrow.", "The magnetic order is undecided, since the lowest states are too close to rank with confidence. One of them has opposed spins and no net moment, and the values are for another.", "This is the lowest state found from 16 collinear starts. The list's distances and energies, per Eu, are from rougher runs with fewer k-points, on the structure relaxed from parallel spins. The list leaves out further states, from +0.1 up."]}}